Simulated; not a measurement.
{"formula": "NaSb", "space_group": "P2_1/c", "property": "an insulator's gap by self-consistent GW, with excitons in the screening", "method": {"name": "QSGW with the vertex, starting from the crystal as relaxed in r²SCAN+rVV10", "program": "VASP 6.6.1; our DFT code", "as_run": ["QSGW with the vertex, by VASP on top of our DFT code's G₀W₀, on the structure that r²SCAN+rVV10 relaxed in our DFT code, without spin–orbit coupling or phonons. Starting from HSE06, the levels and orbitals are iterated in both G and the screening, first plainly and then with the attraction between electrons and holes in the screening."], "by_quantity": ["band gap, least direct gap: QSGW with the vertex"], "in_general": "Quasiparticle self-consistent GW, with a vertex that adds the attraction between electrons and holes to its screening, and so removes most of plain QSGW's excess. A like method missed measured gaps by 0.3 eV on average over 101 crystals (Großmann and colleagues, 2025). Spin–orbit coupling and phonons, which both narrow gaps, are left out. Our DFT code calculates the first step and VASP the further cycles. Our own scripts extrapolate the first step in plane waves and k-points, add the cycles' change, corrected for their coarse mesh, and interpolate onto denser bands.", "caveats": ["The vertex's step is from 2 k-points, with 48 filled bands and 104 empty ones. The numerical error is about ±0.14 eV, its largest part from the vertex's bands and cycles."]}, "notes": ["QSGW with the vertex, by VASP on top of our DFT code's G₀W₀, on the structure that r²SCAN+rVV10 relaxed in our DFT code, without spin–orbit coupling or phonons. Starting from HSE06, the levels and orbitals are iterated in both G and the screening, first plainly and then with the attraction between electrons and holes in the screening.", "The attraction between electrons and holes makes the electrons screen more strongly, and that is what narrows the gap."], "structure": {"cell": {"a": 6.731, "b": 6.299, "c": 12.37, "beta": 117.12}, "sites": [["Na", "4e", 0.23, 0.0999, 0.3263], ["Na", "4e", 0.233, 0.6625, 0.5404], ["Sb", "4e", 0.2911, 0.1617, 0.6036], ["Sb", "4e", 0.3049, 0.598, 0.2966]], "relaxed_in": "r²SCAN+rVV10", "starting_structure": "a measured one from the Crystallography Open Database"}, "values": {"band_gap_by_QSGW_with_the_vertex_in_eV": 1.1, "least_direct_gap_by_QSGW_with_the_vertex_in_eV": 1.3}, "notes_on_the_results": {"notes": ["Band gap by QSGW with the vertex: 1.10 eV, indirect, from a point near k = (0.5, 0.4, 0) to a point near k = (0.26, 0, −0.06). The least direct gap is 1.30 eV, at a point near k = (0.5, 0.4, 0). Here k is in the reciprocal axes of the conventional cell.", "Between the two edge states HSE06 gives a gap of 0.92 eV, one step of GW from it gives 1.19, QSGW gives 1.29 and QSGW with the vertex gives 1.10.", "Spin–orbit coupling changes r²SCAN's gap by under 0.02 eV, which isn't included."], "on_the_method": {"uncertainty_of_the_calculation": {"band gap": "0.14 eV"}}}, "run_times": {"this_calculation": ["Our DFT code, G₀W₀@HSE06 quasiparticle energies with their ground state (16 atoms, 4 k-points, 1,156 bands, 100 eV screening cutoff): 3.3 min on 4 vCPUs (AMD EPYC).", "Our DFT code, G₀W₀@HSE06 quasiparticle energies with their ground state (16 atoms, 16 k-points, 1,156 bands, 100 eV screening cutoff): 78 s on 60 vCPUs (AMD EPYC).", "Our DFT code, G₀W₀@r²SCAN quasiparticle energies with their ground state, 2 runs (16 atoms, 2 k-points): 51 s (1,156 bands, 100 eV screening cutoff) and 89 s (1,260 bands, 105 eV screening cutoff) on 4 vCPUs (Intel Xeon).", "Our DFT code, G₀W₀@r²SCAN quasiparticle energies with their ground state (16 atoms, 2 k-points, 2,367 bands, 165 eV screening cutoff): 28 s on 16 vCPUs (AMD EPYC).", "Our DFT code, G₀W₀@r²SCAN quasiparticle energies with their ground state (16 atoms, 2 k-points, 4,564 bands, 260 eV screening cutoff): 3.0 min on 60 vCPUs (AMD EPYC).", "Our DFT code, r²SCAN+rVV10 single point with band energies (16 atoms, 48 k-points, bands at 3 k-points): 20 s on 4 vCPUs (Intel Xeon 6975P-C).", "Our DFT code, r²SCAN single point, 2 runs (16 atoms): 22 s (24 k-points) and 28 s (90 k-points) on 4 vCPUs.", "Our DFT code, r²SCAN single point with band energies, 5 runs (16 atoms, 48 k-points): from 12 s (bands at 10 k-points) to 1.9 min (bands at 65 k-points) on 4 vCPUs, summing to 4.6 min.", "Our DFT code, r²SCAN+SOC single point with band energies (16 atoms, 36 k-points, with a search for the band edges over many further k-points): 3 s on one H100 GPU."]}}